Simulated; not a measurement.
{"material": "amorphous Si₅₅Al₄₅ oxynitride with 31% N", "nominal_atomic_percent": {"Al": 17.74, "N": 18.78, "O": 41.8, "Si": 21.68}, "how_its_cells_were_made": "The learned potential PET-MAD-S 1.6 cooled 6 melts of about 99 atoms (starting temperature 3900 to 4300 K) at 85 to 95 K/ps, with its pressure corrected to DFT's, to 45% of their starting temperature, and then to 300 K in a few ps. VASP, in r²SCAN+rVV10 without spin, then relaxed each glass's atoms and volume at 0 K. Springs kept the hot anions from pairing. So fast a quench leaves more disorder than a real glass has, and the composition may really crystallise or unmix.", "cell": "Number 2 of 6. One cell's values scatter about the glass's.", "atoms_in_the_cell": {"Al": 18, "N": 18, "O": 42, "Si": 21}, "structure": {"method": "A learned potential's quench, last relaxed in r²SCAN+rVV10 by our DFT code.", "cubic_cell_side_angstrom": 10.342, "positions_angstrom": {"Al": [[8.08, 5.79, 2.75], [8.04, 4.26, 0.63], [5.92, 6.1, 5.32], [2.36, 2.05, 4.78], [2.77, 6.77, 1.05], [3.15, 5.5, 8.27], [0.63, 5.13, 2.77], [1.59, 2.82, 7.81], [5.07, 7.7, 9.2], [1.79, 9.79, 7.84], [1.47, 9.48, 5.22], [8.4, 7.87, 9.01], [0.97, 1.42, 0.34], [4.47, 2.55, 7.61], [5.36, 6.49, 1.6], [3.47, 5.62, 4.08], [0.98, 4.42, 10.29], [8.13, 7.55, 4.51]], "N": [[2.37, 6.01, 6.58], [5.56, 8.25, 2.34], [3.84, 5.55, 2.27], [0.11, 9.43, 2.21], [1.8, 6.06, 9.8], [8.54, 9.52, 8.24], [4.49, 1.37, 9.01], [5.62, 9.26, 9.8], [7.6, 5.63, 4.56], [9.76, 6.81, 8.29], [4.17, 7.17, 4.84], [3.24, 3.09, 3.53], [8.41, 4.5, 7.19], [1.33, 0.65, 4.27], [4.37, 3.0, 1.01], [4.29, 1.94, 5.68], [8.64, 7.48, 2.81], [5.37, 0.74, 1.38]], "O": [[1.91, 1.13, 7.62], [0.65, 4.45, 7.63], [6.45, 7.9, 4.88], [1.75, 5.2, 4.19], [10.06, 5.13, 5.25], [0.47, 9.45, 6.7], [2.68, 8.38, 1.8], [9.54, 4.61, 9.84], [4.76, 5.23, 9.01], [1.42, 8.09, 4.22], [8.96, 0.88, 3.49], [7.31, 2.81, 1.2], [8.83, 2.17, 8.24], [8.97, 0.68, 6.08], [0.46, 1.85, 1.95], [8.39, 3.01, 4.98], [2.77, 9.0, 6.42], [1.01, 6.69, 2.04], [5.67, 10.27, 7.14], [6.15, 5.81, 6.96], [4.36, 7.02, 0.26], [9.33, 4.7, 2.15], [9.56, 7.85, 0.16], [9.9, 0.64, 10.01], [6.74, 0.9, 4.91], [6.91, 5.55, 1.43], [4.83, 4.66, 4.88], [1.7, 4.18, 1.58], [1.59, 3.23, 5.88], [6.83, 6.91, 9.13], [1.22, 2.85, 9.61], [3.17, 3.69, 7.91], [7.73, 9.44, 1.14], [7.08, 1.03, 9.36], [4.67, 9.83, 4.59], [7.11, 4.22, 9.27], [1.48, 8.66, 9.11], [4.05, 7.38, 7.81], [5.91, 2.81, 3.34], [8.84, 8.31, 5.81], [6.21, 2.86, 7.29], [2.58, 0.81, 0.51]], "Si": [[9.05, 8.61, 1.65], [8.64, 0.7, 9.05], [0.18, 0.67, 2.99], [5.74, 0.27, 8.79], [3.33, 3.87, 2.02], [0.62, 7.33, 9.4], [5.15, 8.41, 3.99], [3.29, 7.43, 6.34], [4.7, 3.07, 4.38], [1.31, 8.25, 2.62], [5.88, 2.35, 1.75], [5.35, 0.53, 5.64], [4.05, 1.4, 0.32], [8.56, 4.54, 5.48], [6.04, 9.51, 1.15], [8.26, 1.4, 4.84], [7.61, 3.2, 7.97], [6.24, 5.45, 8.5], [9.62, 5.15, 8.19], [1.27, 4.89, 5.84], [9.19, 9.55, 6.7]]}}, "density": {"method": "The volume that VASP's r²SCAN+rVV10 gave after the learned potential's quench.", "known_error": "It was 4% from the measured density (root mean square) in 45 oxide glasses and dense films.", "g_per_cm3": 3.0}, "thermal_conductivity": {"method": "Calculated by the harmonic theory of Allen and Feldman, in r²SCAN+rVV10 without spin, by our plane-wave PAW DFT code. That relaxed the cell's atoms again at its volume, to 0.003 eV/Å, and found its force constants by perturbation theory, at 500 eV and Γ. They were interpolated to 4×4×4 wavevectors, with the long-ranged forces of the Born charges. A mode's diffusivity sums its couplings to the others by the heat flux, and we gave that sum's delta function a Gaussian's standard deviation of 1.6 meV, which is four spacings of the lower half of the modes. The modes have Bose–Einstein statistics, and the structure is frozen at every temperature. Anharmonicity, the long free paths of sound waves, any electrons' heat and a film's interfaces are left out.", "known_error": "It usually reads low, and it failed its check on films. For about 55 bulk oxide glasses at room temperature, it gave a median 0.8 of the measured value, and 0.65 to 1.1 for eight in ten. About a quarter of those were measured as diffusivities, which we multiplied by our own heat capacities. For 19 oxide and nitride films the median was 0.8 too, but that range was 0.5 to 1.6, and it predicted the changes between one laboratory's films no better than assuming none. In–Zn and In–Ga–Zn oxides read 0.45 to 0.75, and no oxide of Hf or Zr could be checked. Other temperatures are nearly unchecked, and the cold values can be much lower still, as Si₃N₄'s was at 100 K.", "at_300_k_w_per_m_k": 1.31, "along_x_y_and_z_at_300_k_w_per_m_k": [1.35, 1.29, 1.3], "by_temperature_w_per_m_k": {"100 K": 0.525, "150 K": 0.815, "200 K": 1.03, "250 K": 1.19, "300 K": 1.31, "400 K": 1.47, "500 K": 1.57, "600 K": 1.63}}, "dielectric_response": {"method": "Perturbation theory in r²SCAN+rVV10 by our DFT code, on a shifted 2×2×2 mesh, with the ions' part from the harmonic modes at Γ. One soft mode can dominate that part in a cell.", "known_error": "These weren't themselves checked against measurements. In 356 oxide cells both constants were a median 2% above those of a method in VASP, whose static constant erred by about 25% against measured oxides. That one was 1.6 to 1.8 times too high for five of nine films with much La or Zr, and only 0.4 to 0.6 of the four highest measured constants, those of Nb₂O₅, SrTa₂O₆, LaLuO₃ and a bismuth borate.", "electronic_dielectric_constant": 3.09, "static_dielectric_constant": 7.87, "mean_born_charges_e": {"Al": 2.79, "N": -2.2, "O": -1.88, "Si": 3.25}}, "run_times": ["r²SCAN+rVV10 relaxation, perturbation theory with a field and Allen–Feldman sums in our DFT code (99 atoms): 348 s on 16 vCPUs (AMD EPYC)."]}